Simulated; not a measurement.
{"formula": "HfRhIrIn", "space_group": "I-4m2", "property": "Mössbauer parameters", "of": {"nucleus": "193Ir"}, "method": {"name": "r²SCAN", "program": "dft", "known_error": "These runs use's own PAW data, which differ from the ground state's."}, "notes": ["Spin–orbit coupling is left out, which can move the gradients at and beside Hf, Ir and In. In our tests it moved some heavy elements' by next to nothing, and Bi's in Bi₂Se₃ by over half."], "values": {"sites": {"Ir": {"isomer_shift_mm_per_s": 0.08, "quadrupole_splitting_mm_per_s": 0.8, "Vzz_1e21_V_per_m2": 5.18, "asymmetry": 0, "Vzz_axis": "along c"}}}, "structure": {"cell": {"a": 4.34, "c": 7.114}, "sites": [["Hf", "2a", 0, 0, 0], ["Rh", "2c", 0, 0.5, 0.25], ["Ir", "2d", 0, 0.5, 0.75], ["In", "2b", 0, 0, 0.5]], "relaxed_in": "r²SCAN", "starting_structure": "a calculated one from the Open Quantum Materials Database"}, "ground_state": {"method": "r²SCAN", "program": "dft", "energy_above_hull_meV_per_atom": 0, "magnetic_order": "none"}, "notes_on_the_results": {"notes": ["The parameters are for atoms at rest. Velocities are for the γ ray of 73 keV. The splitting has the sign of eQVzz, for the ground level's tabulated quadrupole moment Q of +751 mb (Stone, IAEA, INDC(NDS)-0833, 2021).", "By Löwdin's projections in the DFT code, Ir's d orbitals hold 8.09 electrons, and dxy + dx²−y² − (dxz + dyz)/2 − dz² is −0.05, with z along the axis of Vzz. These counts move charge from anions to cations, so they compare only between sites with like neighbours, and to about 0.03 electron. A positive imbalance makes Vzz more positive, but uneven p orbitals, which aren't counted, often outweigh it.", "The isomer shift is against Ir metal, from the density at the nucleus by a straight line that is fitted to the measured shifts of 7 sites. So few sites make the known error itself unsure, and five of them are complex ions, which we calculated in salts of our own choice."]}, "run_times": {"this_property": ["r²SCAN single point with electric field gradients (4 atoms, 15,552 k-points): 2.0 min on 4 vCPUs (Intel Xeon).", "r²SCAN single point with electric field gradients on a coarser k-mesh as a check (4 atoms, 19×19×19 k-mesh): 1.7 min on 4 vCPUs (Intel Xeon).", "r²SCAN single point (4 atoms, 15×15×15 k-mesh): 45 s on 4 vCPUs (AMD EPYC).", "Together these used 18 vCPU-minutes."]}}